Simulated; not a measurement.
{"formula": "BaPb(SO4)2", "space_group": "Pmc2_1", "property": "orbital make-up of the electronic states", "method": {"name": "r²SCAN, with Löwdin's projections of the states", "program": "our DFT code", "known_error": "In our tests on 61 crystals, our DFT code and VASP agreed within 0.05 eV on a centre and 1 point on a share nine times in ten, but another choice of orbitals often changes a share by 10 to 60% of itself, and typically moves a centre by 0.1 eV, or by 0.3 for an early metal's d and 0.7 for a metal's p."}, "notes": ["Our DFT code projects the states on free atoms' orbitals, made orthogonal by Löwdin's method, and our own script averages over energy, so counts and shares are approximate.", "A shell's centre is the mean energy of the middle 80% of its filled states, over all its element's atoms, and its marks are the means around their 10% and 90% points. Its count includes its share of the bonds, so a formally empty shell has one too.", "What a shell has below the lowest energy that is counted, as in the 2s bands of N, O and F, is left out, so its count can be short.", "Energies are from the valence-band top, and states are counted down to −12 eV, or −17 for Ba 5p and Pb 6s. A shell may have gaps between its marks, so its centre is a mean and needn't be a level. Weight in a distant band can pull a mark far out, and the centre too.", "The shares of the highest filled and the lowest empty state are means over any states that are degenerate with them. Those within 0.3 eV can differ, since a flatter band nearby can outweigh that state.", "The rest of the states lies in shells that aren't named, such as most elements' outer s, or in no orbital, as between the atoms. Most metals' empty p shells aren't projected on, so their neighbours' counts and shares take in part of that weight.", "The empty d shell of Ba is projected on for the shares, and not for the counts.", "The d shell of Ba is wide enough to take in part of the neighbours' states, so its weight in the filled states can be too high.", "These states are calculated without spin–orbit coupling, which would split Ba 5p and Pb 6p.", "The remaining notes are on the crystal's structure and ground state.", "The gap in r²SCAN is typically 20 to 30% too narrow, by our tests.", "With spin–orbit coupling a gap in r²SCAN is usually too narrow, so it needn't be nearer the real one than the gap without."], "values": {"filled_shells": {"Ba 5p": {"electrons_per_atom": 6.0, "centre_eV": -9.92, "lower_mark_eV": -10.2, "upper_mark_eV": -7.9}, "Pb 6s": {"electrons_per_atom": 2.0, "centre_eV": -4.85, "lower_mark_eV": -7.5, "upper_mark_eV": -1.2}, "Pb 6p": {"electrons_per_atom": 0.7, "centre_eV": -3.94, "lower_mark_eV": -7.9, "upper_mark_eV": -1.4}, "S 3p": {"electrons_per_atom": 1.2, "centre_eV": -5.83, "lower_mark_eV": -6.4, "upper_mark_eV": -4.2}, "O 2p": {"electrons_per_atom": 4.9, "centre_eV": -2.62, "lower_mark_eV": -6.5, "upper_mark_eV": -0.3}}, "shares_within_0.3_eV_of_the_valence_band_top_percent": {"O 2p": 96, "Pb 6s": 2, "the rest": 1}, "shares_within_0.3_eV_of_the_conduction_band_bottom_percent": {"Pb 6p": 78, "O 2p": 5, "Ba 5d": 3, "S 3p": 1, "the rest": 12}, "shares_of_the_highest_filled_state_percent": {"O 2p": 90, "Pb 6s": 8, "Pb 6p": 1, "the rest": 1}, "shares_of_the_lowest_empty_state_percent": {"Pb 6p": 81, "O 2p": 3, "S 3p": 2, "the rest": 13}}, "structure": {"cell": {"a": 5.452, "b": 7.008, "c": 8.679}, "sites": [["Ba", "2a", 0, 0.0851, 0], ["Pb", "2b", 0.5, 0.4048, 0.358], ["S", "2a", 0, 0.4327, 0.6076], ["S", "2b", 0.5, 0.0607, 0.7426], ["O", "2a", 0, 0.3182, 0.4638], ["O", "2a", 0, 0.3118, 0.7445], ["O", "2b", 0.5, 0.1391, 0.5854], ["O", "2b", 0.5, 0.2108, 0.8623], ["O", "4c", 0.2226, 0.4422, 0.1057], ["O", "4c", 0.2814, 0.0645, 0.264]], "relaxed_in": "r²SCAN", "starting_structure": "a calculated one from the Materials Project"}, "ground_state": {"method": "r²SCAN", "program": "our DFT code", "energy_above_hull_meV_per_atom": 5, "magnetic_order": "none"}, "notes_on_the_results": {"notes": ["The highest energy at which Ba 5p holds most of the states is −9.77 eV, and the next band begins 0.40 eV above that."]}, "run_times": {"this_property": ["Our DFT code, r²SCAN single point with density of states, 2 runs (24 atoms, 60 k-points, 560-point k-mesh for the density of states): 67 s to 1.9 min each on 16 vCPUs (Intel Xeon).", "Of these, the runs added for the analysis of the shells (methods run: r²SCAN) used 18 vCPU-minutes.", "Of these, the runs added for the analysis of the band edges (methods run: r²SCAN) used 30 vCPU-minutes.", "A calculation may also rest on runs that weren't added for it."]}}